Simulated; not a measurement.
{"formula": "La2AgAl", "space_group": "P4/mmm", "property": "plasma frequency and Fermi velocity", "method": {"name": "r²SCAN", "program": "The DFT code and BoltzTraP2 26.3.1", "known_error": "In our tests on 28 metals, its plasma frequencies missed the measured ones by 13% in the median and were mostly too high, most of all in the magnets Fe and FeSn, at 1.7 and 2.6 times the measured."}, "notes": ["BoltzTraP2 interpolated the bands from 192 irreducible k-points. The sums over the Fermi surface are at 300 K, without spin–orbit coupling. The plasma frequency is Drude's, unscreened. All electrons are taken to have one mean free path λ, which isn't calculated. Correlations that make electrons heavier are left out."], "caution": "The crystal's structure or ground state is in some doubt; see the notes after the results.", "values": {"plasma_frequency_eV": 3.57, "rms_fermi_velocity_1e5_m_per_s": 4.04, "resistivity_times_mean_free_path_1e-16_ohm_m2": 18.5, "lowest_plasma_frequency_eV": 3.31, "highest_plasma_frequency_eV": 3.7, "resistivity_times_mean_free_path_along_best_axis_1e-16_ohm_m2": 16.2, "resistivity_times_mean_free_path_along_worst_axis_1e-16_ohm_m2": 26.4}, "structure": {"cell": {"a": 3.72, "c": 7.992}, "sites": [["La", "2g", 0, 0, 0.2534], ["Ag", "1c", 0.5, 0.5, 0], ["Al", "1d", 0.5, 0.5, 0.5]], "relaxed_in": "r²SCAN", "starting_structure": "a calculated one from the Alexandria database"}, "ground_state": {"method": "r²SCAN", "program": "dft", "energy_above_hull_meV_per_atom": 34, "magnetic_order": "none"}, "notes_on_the_results": {"notes": ["The plasma frequency is 3.70 eV in the ab plane and 3.31 along c, with a root mean square of 3.57. On their own k-mesh, these sums have 0.82 states per eV and atom at the Fermi level.", "The resistivity times λ is 16.2 × 10⁻¹⁶ Ω m² in the ab plane and 26.4 along c, with a harmonic mean of 18.5.", "The remaining notes are on the crystal's structure and ground state.", "Learned potentials relaxed some other structures of this formula and put them higher, and DFT didn't calculate them, so one may still be lower."]}, "run_times": {"this_property": ["r²SCAN single point with band energies, 3 runs (4 atoms, 384 k-points): from 11 s (bands at 75 k-points) to 16 s (bands at 320 k-points) on 4 vCPUs (AMD EPYC), summing to 38 s.", "BoltzTraP2, band interpolation and Boltzmann transport, 2 runs (4 atoms, 4 bands): 5 s (75 irreducible k-points) and 5 s (192 irreducible k-points) on 4 vCPUs (AMD EPYC).", "Together these used 3.2 vCPU-minutes."]}}